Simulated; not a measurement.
{"formula": "SrPd5In7", "space_group": "Imm2", "property": "Bader charges", "method": {"name": "r²SCAN, with Bader's analysis of the density", "program": "our DFT code", "known_error": "In our tests on over 100 crystals, our DFT code's and VASP's mean charges of an element differed by 0.01 e in the median, and by about 0.3 e at most, in perchlorates, where our DFT code's match a calculation with all the electrons."}, "notes": ["Sites are numbered by element in the order of the structure's list, and are given only where an element's atoms differ by 0.05 e or more.", "A Bader charge is not an oxidation state: in a salt it's usually smaller, and in an alloy it also counts how the atoms share the space.", "Our own script averages the atoms' charges, and gives any maximum of the density on a bond between two like atoms of a non-metal or metalloid to those atoms.", "Electrons between the atoms, as in an electride, count as an atom's unless the density has a maximum there."], "structure": {"cell": {"a": 5.744, "b": 9.719, "c": 9.419}, "sites": [["Sr", "2a", 0, 0, 0], ["Pd", "2b", 0, 0.5, 0.2706], ["Pd", "8e", 0.2463, 0.2609, 0.7478], ["In", "2a", 0, 0, 0.3539], ["In", "2a", 0, 0, 0.6626], ["In", "2b", 0, 0.5, 0.7356], ["In", "4d", 0, 0.3013, 0.4862], ["In", "4d", 0, 0.3433, 0.0188]], "relaxed_in": "r²SCAN", "starting_structure": "a calculated one from the Alexandria database"}, "values": {"mean_charges_e": {"Sr": 1.37, "Pd": -0.63, "In": 0.26}, "charges_of_unlike_sites_e": {"In1": 0.16, "In2": 0.24, "In3": 0.26, "In4": 0.28, "In5": 0.28}, "mean_basin_volumes_Å3": {"Sr": 18.7, "Pd": 20.0, "In": 20.6}}, "ground_state": {"method": "r²SCAN", "program": "our DFT code", "energy_above_hull_meV_per_atom": 64, "magnetic_order": "none"}, "run_times": {"this_property": ["Our DFT code, r²SCAN single point with Bader charges (13 atoms, 360 k-points): 19 s on 16 vCPUs (AMD EPYC)."]}}